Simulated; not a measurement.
{"material": "amorphous SiO₂/largely crystalline HfO₂ with an oxide layer of 75% Ge and 25% Mg", "family": "dipole layers between amorphous silica and largely crystalline hafnia", "design": {"dopant": "Mg", "codopant": "Ge", "share": 75}, "added_cations_1e14_per_cm2": {"Ge": 5.44, "Mg": 1.81}, "method": "Learned potentials made this structure. NEP89 quenched the two films, and PET-MAD relaxed them, and then, with every mass set to 25 u, melted the middle of the stack at 5000 K, held it at 3200 K for 4.5 ps, cooled it to 1400 K in 9 ps and then to 100 K, and relaxed it. r²SCAN at 500 eV (PAW, Γ point, dipole correction) then relaxed it for up to 12 steps, towards 0.12 eV/Å. Atoms tagged 0 stayed where the potentials put them, and those tagged 2 moved as one body. The undoped stacks' and crystalline oxides' values were calculated beforehand in the DFT code, with the same PAW files. A threshold shift is the vacuum step of a blank, which is the same stack with a layer of HfO₂, less this stack's.", "check_against_measurements": "This method missed its check: for six elements, differences between mean shifts were 0.32 V off, where 0.25 was allowed and predicting no change gives 0.44. That supports a large change's direction, and not its size. The other quantities are unchecked. No measured shift was compared for Ge.", "limits": "There is no silicon channel, gate metal or fixed charge, and the layer was put at the interface by hand. The potentials have no explicit long-range electrostatics. PET-MAD's energies favour large dipoles more than r²SCAN's do, so it probably exaggerates differences between layers. The slab's free faces can set its gap. The melt's height is fixed by an assumed volume for each oxide, which the added thickness mostly repeats.", "note": "This is one small glass. Its step scatters from glass to glass by 0.6 to 1.2 V, depending on the layer, so only the mean of many is a prediction. A state's shares are as the DFT code divides it among the atoms, and another division would give other shares.", "zero_of_the_shifts": "The blank only adds HfO₂ to HfO₂, which should shift nothing, yet its vacuum step lies 0.26 ± 0.05 V from that of the stack with no layer, for an unknown cause. So the zero of these shifts is unsure by about that much, and those from the blank were mostly more negative than the measured ones. This layer's mean shift is negative from the blank and positive from the stack with no layer, so the calculation doesn't show which way it moves a threshold.", "threshold_shift_of_all_cells_V": {"mean": -0.193, "standard_error": 0.07, "cells": 127, "mean_from_the_stack_with_no_layer": 0.063}, "r2SCAN": {"vacuum_step_hafnia_less_silica_eV": -1.588, "slab_gap_eV": 4.019, "highest_filled_state_shares": {"O": 0.96, "Si": 0.03, "Hf": 0.0, "Ge": 0.0, "Mg": 0.01}, "lowest_empty_state_shares": {"O": 0.55, "Si": 0.0, "Hf": 0.19, "Ge": 0.25, "Mg": 0.01}, "threshold_shift_V": -0.266, "largest_force_left_eV_per_angstrom": 0.071, "dopants": {"Ge": {"effective_coordination_number": 4.12, "oxygen_bond_angstrom": 1.776, "share_of_its_oxygens_on_Si": 0.17, "share_of_its_oxygens_on_Hf": 0.74}, "Mg": {"effective_coordination_number": 4.25, "oxygen_bond_angstrom": 1.99, "share_of_its_oxygens_on_Si": 0.12, "share_of_its_oxygens_on_Hf": 0.88}}, "Si_O_Si_bridges": 45, "oxygens_on_one_Si": 6, "O_O_bonds": 0}, "structure_from_the_learned_potentials": {"cell_angstrom": [10.5, 10.5, 29.0], "elements": "O O O O O O O O O O Si O O Si O Si O Si Si Si O O Si O Si Si O O O O O O O O O Si Si Si Si O O O O Si Si Si Si O O O O O O Si O Si Si Si O Si Si O O O Si O O O O O O O Hf O O Hf O O O Hf Hf O Hf O Hf Hf Hf Hf O Hf O O Hf O O O Hf Hf Hf O O O O O O O O O O O O Hf Hf O Hf Hf O O O Hf O O Hf O O O O O Hf O O O O O O Hf O O Hf O O O O Hf O Ge O O Ge O O O O O O Mg Mg Ge O O O Ge O Ge O Ge", "tags": "0000001010011001100101110011100000010111111100110101001010111010101111111112112222111122112121221122222111122212112212111111212121221221221122221111111111111111111111", "positions_angstrom": [[5.554, 1.892, 6.345], [6.562, 4.452, 5.837], [10.26, 9.547, 7.783], [0.335, 1.472, 8.901], [4.855, 10.169, 7.71], [3.696, 0.195, 5.369], [10.035, 3.638, 11.655], [0.95, 10.071, 5.456], [10.216, 8.38, 12.423], [6.982, 8.707, 7.811], [5.445, 3.518, 6.639], [2.586, 7.267, 13.483], [3.939, 0.658, 11.654], [2.313, 3.588, 6.273], [0.058, 5.784, 8.048], [3.534, 7.352, 9.814], [1.7, 5.059, 12.476], [0.138, 5.9, 6.434], [1.889, 1.726, 8.505], [3.424, 9.651, 11.847], [4.656, 7.613, 8.615], [3.248, 8.832, 10.443], [3.054, 5.944, 12.637], [7.964, 3.841, 9.872], [2.177, 0.62, 5.829], [10.296, 10.442, 9.111], [7.818, 4.695, 12.374], [1.962, 9.832, 12.521], [7.95, 2.054, 11.704], [8.821, 9.131, 5.752], [3.919, 3.954, 6.181], [5.776, 3.847, 8.229], [0.394, 7.495, 6.084], [2.238, 0.575, 7.437], [6.264, 9.827, 5.569], [6.317, 9.002, 12.891], [7.304, 8.705, 6.197], [3.348, 2.066, 11.214], [1.024, 5.852, 9.339], [1.19, 7.651, 16.05], [8.836, 0.246, 9.899], [6.506, 6.01, 10.053], [3.674, 6.4, 11.177], [1.098, 3.912, 11.509], [7.601, 5.665, 6.279], [6.919, 4.729, 9.033], [8.483, 0.536, 11.498], [4.685, 9.07, 12.684], [7.612, 5.646, 7.902], [2.364, 6.66, 8.932], [9.173, 5.46, 5.833], [9.926, 0.436, 12.252], [2.057, 3.175, 7.82], [10.387, 9.056, 6.24], [0.404, 9.297, 10.115], [5.102, 0.3, 6.225], [7.002, 7.482, 10.61], [5.566, 8.991, 8.575], [1.355, 4.403, 9.981], [0.376, 9.806, 12.952], [8.443, 3.556, 11.406], [7.103, 7.134, 5.742], [6.752, 7.574, 12.21], [1.957, 2.213, 5.407], [10.09, 8.056, 10.841], [1.336, 4.87, 5.923], [6.142, 8.84, 10.103], [8.573, 7.806, 10.326], [1.911, 2.541, 11.821], [0.335, 6.669, 10.539], [3.021, 1.802, 9.646], [7.32, 10.127, 12.212], [4.941, 2.846, 18.137], [3.133, 9.602, 15.262], [8.327, 6.71, 19.958], [1.313, 7.101, 22.099], [4.838, 9.587, 20.007], [6.147, 8.978, 17.871], [8.312, 5.736, 23.574], [10.063, 4.436, 23.203], [4.815, 1.852, 22.102], [4.815, 5.733, 23.571], [10.05, 5.448, 19.531], [8.359, 9.526, 19.432], [1.014, 2.822, 18.09], [3.009, 1.01, 15.717], [6.561, 9.685, 23.201], [6.565, 4.44, 23.202], [10.173, 6.8, 17.973], [6.638, 0.06, 19.518], [6.561, 8.212, 21.809], [8.481, 4.128, 19.663], [1.312, 1.85, 22.103], [6.367, 3.399, 14.184], [1.311, 8.541, 23.624], [8.311, 0.483, 23.578], [1.374, 8.035, 18.358], [10.09, 0.132, 19.422], [10.061, 9.687, 23.202], [3.064, 2.962, 21.817], [10.063, 2.962, 21.815], [8.31, 8.542, 23.621], [4.816, 3.292, 23.628], [4.551, 4.196, 16.554], [1.35, 1.492, 19.68], [4.856, 6.857, 19.835], [4.905, 4.341, 19.587], [4.809, 0.483, 23.573], [10.063, 8.212, 21.812], [3.063, 8.213, 21.811], [4.087, 5.082, 13.571], [8.312, 7.1, 22.096], [2.947, 5.06, 19.623], [1.39, 9.524, 19.788], [4.812, 7.101, 22.097], [3.064, 4.436, 23.204], [10.487, 9.486, 17.78], [1.313, 5.732, 23.572], [10.279, 4.364, 17.593], [6.697, 5.394, 19.38], [1.325, 6.784, 19.982], [4.025, 6.989, 15.825], [10.455, 5.711, 16.145], [9.617, 1.816, 18.129], [8.314, 3.293, 23.628], [3.829, 1.046, 17.558], [10.06, 5.684, 21.616], [3.267, 8.858, 18.183], [8.313, 1.85, 22.103], [2.928, 3.418, 18.364], [1.312, 3.29, 23.631], [3.055, 0.434, 21.617], [3.871, 2.218, 14.432], [3.063, 5.685, 21.617], [10.058, 0.434, 21.618], [3.136, 0.223, 19.47], [4.812, 8.541, 23.625], [6.56, 0.435, 21.617], [6.627, 7.588, 15.917], [4.719, 1.621, 19.931], [1.31, 0.482, 23.576], [6.564, 5.684, 21.614], [6.565, 2.963, 21.814], [3.061, 9.688, 23.202], [1.11, 4.198, 19.831], [2.693, 7.958, 15.081], [8.19, 1.503, 20.066], [4.479, 3.122, 11.758], [8.071, 2.629, 18.633], [0.335, 9.965, 14.519], [1.778, 5.016, 15.706], [9.099, 4.885, 14.956], [8.543, 7.891, 16.231], [6.672, 6.097, 14.721], [1.417, 1.825, 16.434], [8.356, 7.873, 18.287], [10.058, 9.074, 15.925], [3.35, 5.407, 16.409], [2.75, 6.161, 17.956], [6.839, 3.79, 17.981], [6.486, 8.969, 14.493], [4.83, 8.267, 18.794], [6.722, 6.532, 17.784], [4.74, 3.434, 13.509], [6.696, 1.421, 18.06], [7.539, 4.75, 14.103]]}, "structure_after_r2SCAN": {"cell_angstrom": [10.5, 10.5, 29.0], "elements": "O O O O O O O O O O Si O O Si O Si O Si Si Si O O Si O Si Si O O O O O O O O O Si Si Si Si O O O O Si Si Si Si O O O O O O Si O Si Si Si O Si Si O O O Si O O O O O O O Hf O O Hf O O O Hf Hf O Hf O Hf Hf Hf Hf O Hf O O Hf O O O Hf Hf Hf O O O O O O O O O O O O Hf Hf O Hf Hf O O O Hf O O Hf O O O O O Hf O O O O O O Hf O O Hf O O O O Hf O Ge O O Ge O O O O O O Mg Mg Ge O O O Ge O Ge O Ge", "tags": "0000001010011001100101110011100000010111111100110101001010111010101111111112112222111122112121221122222111122212112212111111212121221221221122221111111111111111111111", "positions_angstrom": [[5.554, 1.892, 6.345], [6.562, 4.452, 5.837], [10.26, 9.547, 7.783], [0.335, 1.472, 8.901], [4.855, 10.169, 7.71], [3.696, 0.195, 5.369], [10.045, 3.584, 11.622], [0.95, 10.071, 5.456], [10.222, 8.364, 12.425], [6.982, 8.707, 7.811], [5.445, 3.518, 6.639], [2.64, 7.206, 13.36], [3.948, 0.609, 11.602], [2.313, 3.588, 6.273], [0.058, 5.784, 8.048], [3.539, 7.304, 9.79], [1.717, 5.001, 12.425], [0.138, 5.9, 6.434], [1.889, 1.726, 8.505], [3.422, 9.61, 11.818], [4.656, 7.613, 8.615], [3.216, 8.761, 10.445], [3.091, 5.855, 12.56], [7.986, 3.827, 9.827], [2.177, 0.62, 5.829], [10.296, 10.442, 9.111], [7.828, 4.69, 12.297], [1.964, 9.835, 12.488], [7.944, 2.044, 11.674], [8.821, 9.131, 5.752], [3.919, 3.954, 6.181], [5.776, 3.847, 8.229], [0.394, 7.495, 6.084], [2.238, 0.575, 7.437], [6.264, 9.827, 5.569], [6.313, 8.994, 12.854], [7.304, 8.705, 6.197], [3.374, 2.025, 11.17], [1.03, 5.837, 9.327], [1.182, 7.484, 15.894], [8.834, 0.24, 9.887], [6.514, 6.002, 10.052], [3.718, 6.306, 11.108], [1.108, 3.858, 11.464], [7.601, 5.665, 6.279], [6.919, 4.729, 9.033], [8.476, 0.528, 11.48], [4.687, 9.033, 12.643], [7.612, 5.646, 7.902], [2.374, 6.622, 8.899], [9.173, 5.46, 5.833], [9.914, 0.422, 12.247], [2.057, 3.175, 7.82], [10.387, 9.056, 6.24], [0.402, 9.303, 10.124], [5.102, 0.3, 6.225], [7.014, 7.476, 10.596], [5.566, 8.991, 8.575], [1.343, 4.377, 9.947], [0.385, 9.8, 12.926], [8.456, 3.535, 11.358], [7.103, 7.134, 5.742], [6.775, 7.569, 12.194], [1.957, 2.213, 5.407], [10.103, 8.045, 10.835], [1.336, 4.87, 5.923], [6.151, 8.837, 10.098], [8.588, 7.794, 10.317], [1.93, 2.49, 11.772], [0.366, 6.667, 10.535], [3.05, 1.778, 9.607], [7.313, 10.126, 12.192], [4.924, 2.609, 17.944], [3.173, 9.436, 15.171], [8.332, 6.447, 19.79], [1.298, 6.816, 21.917], [4.813, 9.314, 19.858], [6.062, 8.799, 17.692], [8.298, 5.451, 23.392], [10.048, 4.151, 23.021], [4.8, 1.567, 21.92], [4.8, 5.448, 23.389], [10.057, 5.2, 19.343], [8.329, 9.291, 19.236], [1.006, 2.585, 17.934], [2.943, 0.852, 15.514], [6.546, 9.4, 23.019], [6.551, 4.155, 23.02], [10.152, 6.592, 17.787], [6.592, -0.183, 19.326], [6.547, 7.928, 21.627], [8.487, 3.876, 19.459], [1.297, 1.566, 21.921], [6.396, 3.321, 14.099], [1.297, 8.256, 23.442], [8.296, 0.198, 23.396], [1.355, 7.807, 18.212], [10.068, -0.106, 19.256], [10.046, 9.402, 23.02], [3.049, 2.677, 21.635], [10.048, 2.678, 21.633], [8.295, 8.257, 23.439], [4.802, 3.008, 23.446], [4.548, 4.004, 16.41], [1.338, 1.226, 19.508], [4.803, 6.594, 19.651], [4.907, 4.083, 19.405], [4.795, 0.198, 23.392], [10.048, 7.927, 21.63], [3.048, 7.929, 21.63], [4.102, 4.986, 13.515], [8.298, 6.816, 21.914], [2.941, 4.804, 19.441], [1.369, 9.258, 19.661], [4.797, 6.816, 21.915], [3.049, 4.151, 23.022], [10.525, 9.3, 17.627], [1.299, 5.447, 23.39], [10.34, 4.161, 17.416], [6.69, 5.143, 19.19], [1.302, 6.522, 19.807], [4.036, 6.834, 15.734], [10.518, 5.518, 15.983], [9.613, 1.587, 17.966], [8.299, 3.008, 23.446], [3.766, 0.832, 17.364], [10.045, 5.399, 21.434], [3.238, 8.62, 18.021], [8.298, 1.565, 21.921], [2.926, 3.16, 18.218], [1.298, 3.005, 23.449], [3.041, 0.15, 21.435], [3.903, 2.087, 14.32], [3.048, 5.4, 21.435], [10.044, 0.149, 21.436], [3.113, -0.032, 19.289], [4.798, 8.256, 23.443], [6.545, 0.15, 21.435], [6.594, 7.542, 15.819], [4.723, 1.339, 19.739], [1.295, 0.197, 23.394], [6.55, 5.4, 21.432], [6.551, 2.678, 21.632], [3.047, 9.403, 23.02], [1.102, 3.941, 19.675], [2.716, 7.807, 14.987], [8.156, 1.254, 19.881], [4.517, 3.069, 11.692], [8.051, 2.378, 18.441], [0.4, 9.964, 14.498], [1.822, 4.856, 15.462], [9.095, 4.784, 14.842], [8.487, 7.848, 16.136], [6.659, 6.041, 14.624], [1.386, 1.712, 16.225], [8.363, 7.623, 18.144], [10.044, 8.946, 15.789], [3.363, 5.224, 16.222], [2.699, 5.908, 17.778], [6.832, 3.56, 17.788], [6.461, 8.966, 14.456], [4.796, 8.016, 18.63], [6.698, 6.362, 17.659], [4.768, 3.339, 13.446], [6.683, 1.182, 17.866], [7.528, 4.699, 14.019]]}, "run_times": ["melt and quench of 2 cells with the learned potential PET-MAD, 64 runs (166 atoms): 1,960 to 6,501 s each on 4 vCPUs (AMD EPYC, Intel Xeon).", "r²SCAN relaxation, 128 runs (166 atoms): 92 to 930 s each on 16 vCPUs (AMD EPYC, Intel Xeon).", "HSE06 single point, 4 runs (166 atoms): 463 to 975 s each on 16 vCPUs (AMD EPYC, Intel Xeon)."]}